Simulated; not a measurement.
{"formula": "Fe6RhIr3", "space_group": "P2_1/m", "property": "plasma frequency and Fermi velocity", "method": {"name": "r²SCAN", "program": "The DFT code and BoltzTraP2 26.3.1", "known_error": "In our tests on 28 metals, its plasma frequencies missed the measured ones by 13% in the median and were mostly too high, most of all in the magnets Fe and FeSn, at 1.7 and 2.6 times the measured."}, "notes": ["BoltzTraP2 interpolated the bands from 4384 irreducible k-points. The sums over the Fermi surface are at 300 K, without spin–orbit coupling. The plasma frequency is Drude's, unscreened. All electrons are taken to have one mean free path λ, which isn't calculated. Correlations that make electrons heavier are left out.", "These are the figures of the magnetic order that is given, and can change much with that order.", "The remaining notes are on the crystal's structure and ground state.", "r²SCAN puts the magnetic metals Cr, Fe and Co too low in energy beside many of their compounds, so one that has been made can seem unstable, most of all where that element is among its competing phases.", "The magnetic orders were compared without spin–orbit coupling, which is strong on Rh and Ir, and can change which is lowest.", "r²SCAN can give a metal moments that are too large, or that the real one lacks, and can choose the wrong order."], "values": {"plasma_frequency_eV": 4.43, "rms_fermi_velocity_1e5_m_per_s": 4.75, "resistivity_times_mean_free_path_1e-16_ohm_m2": 16.5, "lowest_plasma_frequency_eV": 4.32, "highest_plasma_frequency_eV": 4.56, "resistivity_times_mean_free_path_along_best_axis_1e-16_ohm_m2": 15.9, "resistivity_times_mean_free_path_along_worst_axis_1e-16_ohm_m2": 17.6, "spin_polarisation_of_current_percent": 61}, "structure": {"cell": {"a": 7.295, "b": 4.214, "c": 9.887, "beta": 119.49}, "sites": [["Fe", "2e", 0.0473, 0.25, 0.2035], ["Fe", "2e", 0.0486, 0.25, 0.6985], ["Fe", "2e", 0.2454, 0.25, 0.994], ["Fe", "2e", 0.4431, 0.25, 0.799], ["Fe", "2e", 0.6571, 0.25, 0.6013], ["Fe", "2e", 0.8552, 0.25, 0.4008], ["Rh", "2e", 0.6498, 0.25, 0.1006], ["Ir", "2e", 0.2496, 0.25, 0.5013], ["Ir", "2e", 0.4493, 0.25, 0.2983], ["Ir", "2e", 0.8499, 0.25, 0.9008]], "relaxed_in": "r²SCAN", "starting_structure": "a calculated one from the Alexandria database"}, "ground_state": {"method": "r²SCAN", "program": "dft", "energy_above_hull_meV_per_atom": 17, "magnetic_order": "ferromagnetic"}, "notes_on_the_results": {"notes": ["The plasma frequency is 4.56 eV at 4° from the normal to the bc plane, 4.40 along b and 4.32 at 4° from c, with a root mean square of 4.43.", "The resistivity times λ is 15.9 × 10⁻¹⁶ Ω m² along b, 16.0 at 11° from the normal to the bc plane and 17.6 at 11° from c, with a harmonic mean of 16.5.", "The mean plasma frequency is 3.98 eV for the majority spin and 1.94 eV for the minority spin, which add in squares. In these sums the two spins have 0.08 and 0.36 states per eV and atom, with root-mean-square velocities of 9.73 and 2.32 × 10⁵ m/s. With one relaxation time, the current's spin polarisation is 61%, in favour of the majority spin."]}, "run_times": {"this_property": ["r²SCAN single point with band energies, 46 runs (20 atoms, 320 k-points, spin-polarised): from 65 s to 3.6 min (both of those: bands at 160 k-points) on 16 vCPUs, summing to 1.7 h.", "BoltzTraP2, band interpolation and Boltzmann transport, 4 runs (20 atoms): from 17 s (21 bands, 84 irreducible k-points) to 31 s (22 bands, 1,629 irreducible k-points) on 4 vCPUs (AMD EPYC), summing to 96 s.", "BoltzTraP2, band interpolation and Boltzmann transport (20 atoms, 22 bands, 4,384 irreducible k-points): 72 s on 32 vCPUs (Intel Xeon).", "Together these used 29 vCPU-hours."]}}